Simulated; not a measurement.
{"formula": "Sc4AuC2P", "space_group": "P-6m2", "property": "relaxed structure and formation energy", "method": {"name": "r²SCAN", "program": "dft", "known_error": "On alloys and other crystals with few anions or none in our tests, it missed measured formation enthalpies by 0.05 eV per atom and volumes by 1.5% on average. Its competing phases and elements may have used any of our builds. Put on one zero, their energies agreed within 0.13 meV per atom in nine of ten, but about one magnetic run in fifty ended in another state."}, "notes": ["A learned potential took the relaxation's first steps, and DFT finished it. No distortion of lower symmetry was looked for, except any that an order of spins or orbitals brings, so the crystal may be unstable against one.", "The values with spin–orbit coupling rest on a further run, with no atom moved. All the others leave it out.", "The hull is built from a list of measured and predicted phases of these elements, in the same method. Most of those were relaxed by a learned potential and then loosely by DFT, which in a few left the potential's cell as it was.", "In our tests the cohesive energies of 22 transition metals missed by 0.4 eV per atom on average, and a compound carries its elements' errors in proportion.", "The states at the Fermi level are averaged over about 0.1 eV.", "A label such as Sc1 counts that element's sites, in the structure's order.", "Our list of phases has no other structure of this formula, so none was compared."], "structure": {"cell": {"a": 3.449, "c": 12.679}, "sites": [["Sc", "2g", 0, 0, 0.3627], ["Sc", "2h", "1/3", "2/3", 0.1705], ["Au", "1a", 0, 0, 0], ["C", "2i", "2/3", "1/3", 0.2547], ["P", "1d", "1/3", "2/3", 0.5]], "relaxed_in": "r²SCAN", "before_relaxation": {"source": "a calculated one from the Open Quantum Materials Database", "space_group": "P-6m2", "cell": {"a": 3.44, "c": 12.81}, "sites": [["Sc", "2g", 0, 0, 0.3622], ["Sc", "2h", "1/3", "2/3", 0.1713], ["Au", "1a", 0, 0, 0], ["C", "2i", "2/3", "1/3", 0.2561], ["P", "1d", "1/3", "2/3", 0.5]]}}, "values": {"formation_energy_eV_per_atom": -0.873, "energy_above_hull_meV_per_atom": 82, "cohesive_energy_eV_per_atom": 5.64, "band_gap_eV": 0.0, "states_at_fermi_level_per_eV_per_atom": 0.2, "unenhanced_sommerfeld_coefficient_mJ_per_K2_per_mol_of_atoms": 0.48, "density_g_per_cm3": 5.49, "volume_Å3_per_atom": 16.33, "magnetic_order": "none", "formation_energy_with_spin_orbit_eV_per_atom": -0.869, "band_gap_with_spin_orbit_eV": 0.0, "states_at_fermi_level_with_spin_orbit_per_eV_per_atom": 0.24, "dimensions_of_bonding": 3, "is_polar": false, "nearest_neighbours_Å": {"Sc–C": 2.26, "Sc–P": 2.64, "Sc–Au": 2.94}, "neighbours": {"Sc1": "3 C at 2.42 Å, 3 P at 2.64 Å and 10 Sc (3 at 3.15, 6 at 3.45 and 1 at 3.48 Å) [ScC₃P₃ octahedron, angles 81 to 94°]", "Sc2": "3 C at 2.26 Å, 3 Au at 2.94 Å and 9 Sc (3 at 3.15 and 6 at 3.45 Å)", "Au": "6 Sc at 2.94 Å and 6 Au at 3.45 Å", "C": "6 Sc (3 at 2.26 and 3 at 2.42 Å)", "P": "6 Sc at 2.64 Å"}, "lowest_mixture_of_other_formulas": [{"formula": "Sc4C2P", "space_group": "Cmcm", "share_of_atoms": 0.583, "formation_energy_eV_per_atom": -0.976, "structure_is_from": "OQMD"}, {"formula": "ScAu2", "space_group": "I4/mmm", "share_of_atoms": 0.188, "formation_energy_eV_per_atom": -0.874, "structure_is_from": "the Materials Project"}, {"formula": "Sc3C4", "space_group": "P4/mnc", "share_of_atoms": 0.146, "formation_energy_eV_per_atom": -0.554, "structure_is_from": "the Materials Project"}, {"formula": "ScP", "space_group": "Fm-3m", "share_of_atoms": 0.083, "formation_energy_eV_per_atom": -1.693, "structure_is_from": "the Materials Project"}], "energy_above_that_mixture_meV_per_atom": 82}, "notes_on_the_results": {"notes": ["Through its 3 C and 3 P, Sc1 shares a face with 1 Sc, edges with 9 Sc, and corners with 9 Sc (Sc–C/P–Sc 136 to 174°). Through its 3 C, Sc2 shares edges with 3 Sc, and corners with 9 Sc (Sc–C–Sc 100 to 174°). That count leaves out Au.", "The formation energy is relative to hcp Sc (ferromagnetic in r²SCAN, unlike the real metal; the moments lower that metal by about 40 meV per Sc atom), fcc Au, graphite and black P (measured enthalpies usually start from red P or else from white P, which lies higher).", "No lower state came from starting with parallel or opposed spins.", "Its electrons could fill whole bands, but these overlap the next by at least 0.98 eV."]}, "run_times": {"relaxation_and_ground_state": ["The learned potential PET-MAD, first guess at the structure, which DFT may not use (8 atoms): 10 s on 4 vCPUs (AMD EPYC).", "r²SCAN single point, 8 runs: from 12 s (8 atoms, 300 k-points, light settings) to 85 s (16 atoms, 200 k-points, spin-polarised, light settings) on 4 vCPUs (Intel Xeon), summing to 3.5 min.", "r²SCAN single point, 2 runs (16 atoms, spin-polarised, light settings): 10 s (150 k-points) and 13 s (200 k-points) on 16 vCPUs (AMD EPYC).", "r²SCAN relaxation (8 atoms, 363 k-points, 6 steps): 30 s on 4 vCPUs (Intel Xeon).", "r²SCAN relaxation (8 atoms, 784 k-points, 5 steps): 13 s on 16 vCPUs (Intel Xeon).", "r²SCAN single point with band energies (8 atoms, 432 k-points, bands at 180 k-points): 35 s on 4 vCPUs (Intel Xeon).", "r²SCAN single point with density of states (8 atoms, 243 k-points, 1,944-point k-mesh for the density of states): 24 s on 4 vCPUs (Intel Xeon).", "r²SCAN+SOC single point with density of states (8 atoms, 243 k-points, 1,944-point k-mesh for the density of states): 17 s on 16 vCPUs (AMD EPYC).", "Together these used 35 vCPU-minutes."]}}